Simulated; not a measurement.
{"formula": "K2Np3SnS8", "space_group": "R3m", "property": "effective masses", "method": {"name": "r²SCAN+rVV10 without spin–orbit coupling or phonons, as the bare bands' conductivity masses, averaged over each edge's carriers at 300 K", "program": "The DFT code and BoltzTraP2 26.3.1"}, "notes": ["A carrier's mass is the harmonic mean over directions.", "The distance to the next band is the least at one k-point, among the states within 0.1 eV of the edge.", "The masses are averaged over magnetic domains.", "The moments are held in their order, which a real crystal may have lost at 300 K. Another order, even of nearly the same energy, can halve or double a heavy mass.", "In reality an actinide's 5f bands are much changed by spin–orbit coupling and by correlation, which are left out, so the figures for any edge that is made of them are only a rough guide.", "The remaining notes are on the crystal's structure and ground state.", "A partly filled 5f shell has several states in r²SCAN, and a calculation can end in one that is up to 0.1 eV per atom above the lowest, with another gap and another ranking of the magnetic orders.", "The ground state's moments on neptunium are the spins alone, without the orbital moments that spin–orbit coupling brings. The real moments on neptunium, and their order, may be quite different, or they may vanish.", "r²SCAN puts the filled 5f levels of neptunium too high and the empty ones too low, so the real gap may be much wider than r²SCAN's.", "r²SCAN+rVV10 can choose the wrong magnetic order, or give one to a crystal that really has none."], "caution": "Some of these results are doubtful; see the notes after them.", "values": {"electron_mass_mₑ": 25, "electron_masses_by_direction_mₑ": {"in the ab plane": 24, "along c": 26}, "electron_density_of_states_mass_mₑ": 12, "effective_density_of_conduction_states_at_300_K_per_cm3": 1e+21, "distance_to_the_next_conduction_band_of_its_spin_eV": 0.03, "hole_mass_mₑ": 7.1, "hole_masses_by_direction_mₑ": {"in the ab plane": 7.8, "along c": 6.0}, "hole_density_of_states_mass_mₑ": 5.1, "effective_density_of_valence_states_at_300_K_per_cm3": 2.9e+20, "distance_to_the_next_valence_band_of_its_spin_eV": 0.04}, "structure": {"cell": {"a": 8.062, "c": 22.828}, "sites": [["K", "3a", 0, 0, 0], ["K", "3a", 0, 0, 0.3644], ["Np", "9b", 0.1644, 0.8356, 0.1994], ["Sn", "3a", 0, 0, 0.7533], ["S", "3a", 0, 0, 0.1346], ["S", "3a", 0, 0, 0.5916], ["S", "9b", 0.1626, 0.8374, 0.4671], ["S", "9b", 0.1812, 0.8188, 0.9276]], "relaxed_in": "r²SCAN+rVV10", "starting_structure": "a calculated one from the Alexandria database"}, "ground_state": {"method": "r²SCAN+rVV10", "program": "dft", "energy_above_hull_meV_per_atom": 134, "magnetic_order": "antiferromagnetic"}, "notes_on_the_results": {"notes": ["The gap of these bands, 1.02 eV, is well under HSE06's, 1.98, so their edges may be other states than the real ones, or have other shapes.", "The magnetic cell is twice as large as the crystal's primitive cell. That folds the bands, so the next band can be the same one, brought from another wavevector."], "on_the_method": {"known_error": "We have no test on magnets or on bands as narrow as its electrons' and holes', whose masses depend strongly on the functional, and whose real carriers often hop as small polarons."}}, "run_times": {"this_property": ["r²SCAN+rVV10 single point with band energies, 6 runs (28 atoms, 64 k-points, spin-polarised): from 21 min (bands at 1 k-point) to 46 min (bands at 320 k-points) on 16 vCPUs (Intel Xeon), summing to 3.4 h.", "BoltzTraP2, band interpolation and Boltzmann transport (28 atoms, 34 bands, 276 irreducible k-points): 7 s on 4 vCPUs (AMD EPYC).", "Together these used 54 vCPU-hours."]}}